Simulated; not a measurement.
{"subject": "A step of wet etching: the Si–Si bond of SiH₂(OH)–SiH₂CH₃, attacked in water by HF₂⁻, with 3 further water molecules", "context": "The cluster is a free molecule that stands for one site of carbon-doped silicon, with no lattice to hold it. The etchant is met in buffered and dilute HF. Clusters and etchants are crossed systematically, so this needn't be a workable etch, and one step's rate isn't a film's etch rate.", "cluster_smiles": "C[SiH2:2][SiH2:1]O", "etchant_smiles": "[F-:3].F", "numbered_atoms": "1 is the centre, 2 leaves it, and 3 or an atom like it attacks. Protons on N, O, S and halogens are free to move, so the names are of the starting forms.", "total_charge": -1, "method": {"search": "A learned potential (OrbMol-v2), with a correction for the solvent that we fitted to DFT, searched at random for the complexes, intermediates and saddles, with protons passing directly or by way of the other molecules. It kept only paths on which the named etchant breaks the named bond, though a water may bind the centre too, and which leave the cluster's other bonds whole. So an attack by another of the molecules, on another bond or on a capping group may be faster. Most of that search ran on a quicker network that we taught to copy the potential, which then refined the lowest. All structures are closed shells, so no path by way of radicals, or of the solid's own electrons and holes, was searched.", "structures_and_vibrations": "B3LYP-D4 in PySCF, in a C-PCM continuum of water with SMD's radii (but at least 2 Å for metals), then converged the lowest candidates, followed each saddle downhill to both its ends by relaxations in short steps, and gave the vibrations, by differences of its forces. Its basis is def2-SVP on H to F, and def2-TZVP on heavier atoms without the main groups' f functions, with diffuse functions on N, chalcogens and halogens. Every structure, vibration and energy here is from DFT or beyond. ", "energies": "Final energies are single points by PySCF, in the def2-TZVPD basis with density fitting, in SMD's continuum of water at 25 °C, with SMD18's radii for Br and I and at least 2 Å for each metal. Elements past Kr have def2's scalar-relativistic core potentials, and there is no other relativity, no spin–orbit coupling and no counterpoise correction. The second continuum is C-PCM, with 1.2 times the van der Waals radii (1.32 Å for H, and at least 2.4 Å for metals) and no surface tensions. The values in a vacuum are on the same structures. There most ions with two or more negative charges don't bind their last electrons, which only the basis holds in. CCSD(T) is a composite estimate of its basis limit in a vacuum, with ωB97M-V's solvation energy added: Hartree–Fock in quadruple zeta, MP2's correlation extrapolated from triple and quadruple zeta (both by PySCF), and Psi4's DLPNO-CCSD(T) less its local MP2 in triple zeta, with its normal cut-offs, but for a tight one on pairs and looser ones on triples. The bases are jun-cc-pV(n+d)Z for H, B to F and Al to Cl, cc-pwCVnZ for the d block, and aug-cc-pwCVnZ less its highest diffuse shell for the heavier p block, with core potentials from Cu on. The d block's outer cores and the heavier p block's d shells are correlated, and other cores are frozen. On 14 small reactions of ours, the local approximation was 0.014 eV (0.6% of their mean size) from canonical CCSD(T) on average, and at most 0.04 eV (3%), and bound every complex a little too weakly.", "charges_and_bond_orders": "Charges, Wiberg's bond orders (both in intrinsic atomic orbitals) and frontier levels are ωB97M-V's in SMD. Atoms are numbered by their lines in that point's own structure, and angles are in degrees.", "free_energies": "A free energy adds to each method's energy the zero-point and thermal terms of a rigid rotor and harmonic oscillator, with Grimme's free-rotor entropy for soft modes, at 1 mol/L. Each state is the lowest arrangement that was found for it, with no symmetry number or entropy of conformers, so values are for one bond. Changes of conformer and of hydrogen bonds, the moves of protons away from an intermediate's centre or within the reactants' and products' complexes, and a metal's uptake of water are all taken to be fast.", "barriers_and_rates": "The barrier is the largest rise in free energy along the path, from the separate reactants, their complex, or any intermediate that is reached before that rise's top. B3LYP-D4, with estimated thermal terms, judges which minima off the path are so reached. But where such a minimum seemed deep enough to raise the barrier, and its way in lay within about 30 kJ/mol of that top, ωB97M-V at 25 °C settles it for all methods. Every method's barrier is along the path that is lowest by ωB97M-V, which needn't be its own lowest. Rates are Eyring's, with no tunnelling or recrossing. The continuum is that of pure water at 25 °C at every temperature, which is a rough stand-in for a hot or concentrated bath, and its own entropy is counted in the energy. Bringing molecules together costs a gas's entropy here, so a barrier from the separate reactants probably grows too fast with temperature, by roughly 15 kJ/mol in 100 K, and these rates give no reliable activation energy."}, "known_errors": "These calculations missed their check against measurements, in every method. On 31 measured rates of molecules in water, ωB97M-V's barriers are 13 kJ/mol (17%) off on average, which is over a hundredfold in rate. It orders 49 of 53 clearly different pairs of molecules' rates rightly, but its differences are about as far off as the measured ones are large. Against 19 etch rates of Si, Ge and their compounds, each taken as one site's barrier, it's 27 kJ/mol (30%) off, and orders only 16 of 21 clear pairs rightly, so it doesn't predict selectivities. Its 22 activation energies are 30 kJ/mol (51%) too low on average. No molecule tested an oxidation, fluoride's attack on Si, or any bond of Si or Ge but Si–O, and nothing tested HfO₂, ZrO₂, a low-k film or any III–V compound but AlN. For Si–Si and Si–H bonds, ωB97M-V's barriers are 4 kJ/mol (5%) off on average against five etch rates of silicon, in baths with no oxidant. In our own tests, three new searches in place of the one, with an earlier and less thorough way of following them up, moved 102 barriers by 4 kJ/mol (6%) on average, 13 of them by over 10, and by at most 26. Converging and vibrating the structures again in a triple-zeta basis on every atom moved 21 smaller cases' barriers by 1.2 kJ/mol (1.4%) on average, and by at most 4. The forces leave out the grid's response. Adding it, on a finer grid, moved 34 structures' free energies by 0.3 kJ/mol on average (0.4% of a typical barrier), and by at most 3.", "separate_reactants": {"about": "The zero of every level is the cluster alone at 1 mol/L, and the etchant together with its waters at 1 mol/L, each in the continuum. The etchant's waters are arranged as in a further search, for forms with fewer hydrogen bonds, whose softer vibrations lower the free energy. ", "cluster": {"centre": "Si3", "centre's_charge": 0.85, "centre's_neighbours": [{"atoms": "Si3–Si2", "group": "SiH₂(C), which leaves", "length_ang": 2.35, "bond_order": 0.95, "charge": 0.59}, {"atoms": "Si3–O4", "group": "OH", "length_ang": 1.674, "bond_order": 0.74, "charge": -0.92, "hydrogen_bonds_accepted": 0, "angle_from_the_leaving_atom": 112}, {"atoms": "Si3–H10", "group": "H", "length_ang": 1.485, "bond_order": 0.93, "charge": -0.16, "angle_from_the_leaving_atom": 112}, {"atoms": "Si3–H11", "group": "H", "length_ang": 1.491, "bond_order": 0.9, "charge": -0.18, "angle_from_the_leaving_atom": 110}], "highest_filled_eV": -9.554, "lowest_empty_eV": 0.855}, "etchant_with_its_waters": {"molecules": "HF₂⁻ + 3 H₂O", "highest_filled_eV": -11.33, "imaginary_modes_counted_as_real_per_cm": ["52i"]}}, "mechanism": "associative: the centre takes a new group, and the bond breaks afterwards", "lowest_path_found": [{"point": "the reactants' complex", "molecules": "Si₂CH₈O + HF₂⁻ + 3 H₂O", "free_energy_at_25_C_kJ_per_mol": {"ωB97M-V": 29.6, "PBE0-D3(BJ)": 25.7, "r²SCAN-D4": 21.1, "LC-ωPBE-D3(BJ)": 32.7, "CCSD(T)": 34.4, "ωB97M-V in C-PCM": 27.6}, "energy_without_thermal_terms_by_ωB97M-V_kJ_per_mol": -38.7, "centre": "Si3", "centre's_charge": 0.83, "centre's_neighbours": [{"atoms": "Si3–Si2", "group": "SiH₂(C), which leaves", "length_ang": 2.346, "bond_order": 0.97, "charge": 0.61}, {"atoms": "Si3–O4", "group": "OH", "length_ang": 1.667, "bond_order": 0.74, "charge": -0.89, "hydrogen_bonds_accepted": 2, "angle_from_the_leaving_atom": 106}, {"atoms": "Si3–H15", "group": "H", "length_ang": 1.491, "bond_order": 0.91, "charge": -0.18, "angle_from_the_leaving_atom": 112}, {"atoms": "Si3–H16", "group": "H", "length_ang": 1.49, "bond_order": 0.91, "charge": -0.17, "angle_from_the_leaving_atom": 112}]}, {"point": "saddle 1", "what": "Between the two ends of its descents, Si3–F5 forms.", "unstable_mode_per_cm": "54i", "that_mode_mostly_changes": ["Si3–F5"], "free_energy_at_25_C_kJ_per_mol": {"ωB97M-V": 69.5, "PBE0-D3(BJ)": 70.3, "r²SCAN-D4": 60.0, "LC-ωPBE-D3(BJ)": 76.0, "CCSD(T)": 79.3, "ωB97M-V in C-PCM": 68.1}, "energy_without_thermal_terms_by_ωB97M-V_kJ_per_mol": -8.8, "centre": "Si3", "centre's_charge": 0.85, "centre's_neighbours": [{"atoms": "Si3–Si2", "group": "SiH₂(C), which leaves", "length_ang": 2.34, "bond_order": 0.96, "charge": 0.6}, {"atoms": "Si3–O4", "group": "OH", "length_ang": 1.696, "bond_order": 0.69, "charge": -0.87, "hydrogen_bonds_accepted": 1, "angle_from_the_leaving_atom": 114}, {"atoms": "Si3–F5", "group": "F", "length_ang": 2.443, "bond_order": 0.11, "charge": -0.69, "hydrogen_bonds_accepted": 2, "angle_from_the_leaving_atom": 77}, {"atoms": "Si3–H15", "group": "H", "length_ang": 1.482, "bond_order": 0.91, "charge": -0.17, "angle_from_the_leaving_atom": 118}, {"atoms": "Si3–H16", "group": "H", "length_ang": 1.509, "bond_order": 0.87, "charge": -0.22, "angle_from_the_leaving_atom": 106}]}, {"point": "intermediate 1", "what": "an adduct", "molecules": "Si₂CH₈OF⁻ + HF + 3 H₂O", "free_energy_at_25_C_kJ_per_mol": {"ωB97M-V": 42.8, "PBE0-D3(BJ)": 45.7, "r²SCAN-D4": 41.1, "LC-ωPBE-D3(BJ)": 48.1, "CCSD(T)": 49.9, "ωB97M-V in C-PCM": 40.4}, "energy_without_thermal_terms_by_ωB97M-V_kJ_per_mol": -28.5, "centre": "Si3", "centre's_charge": 0.88, "centre's_neighbours": [{"atoms": "Si3–Si2", "group": "SiH₂(C), which leaves", "length_ang": 2.352, "bond_order": 0.95, "charge": 0.56}, {"atoms": "Si3–O4", "group": "OH", "length_ang": 1.858, "bond_order": 0.47, "charge": -0.84, "hydrogen_bonds_accepted": 1, "angle_from_the_leaving_atom": 92}, {"atoms": "Si3–F5", "group": "F", "length_ang": 1.86, "bond_order": 0.35, "charge": -0.63, "hydrogen_bonds_accepted": 2, "angle_from_the_leaving_atom": 91}, {"atoms": "Si3–H15", "group": "H", "length_ang": 1.488, "bond_order": 0.9, "charge": -0.2, "angle_from_the_leaving_atom": 120}, {"atoms": "Si3–H16", "group": "H", "length_ang": 1.484, "bond_order": 0.91, "charge": -0.19, "angle_from_the_leaving_atom": 122}]}, {"point": "saddle 2", "what": "Between the two ends of its descents, Si3–Si2 breaks, H18 moves from F6 to O9 and H23 moves from O9 to Si2.", "unstable_mode_per_cm": "74i", "that_mode_mostly_changes": ["Si2–Si3"], "free_energy_at_25_C_kJ_per_mol": {"ωB97M-V": 99.3, "PBE0-D3(BJ)": 99.0, "r²SCAN-D4": 90.5, "LC-ωPBE-D3(BJ)": 120.2, "CCSD(T)": 112.1, "ωB97M-V in C-PCM": 93.3}, "energy_without_thermal_terms_by_ωB97M-V_kJ_per_mol": 25.1, "centre": "Si3", "centre's_charge": 1.35, "centre's_neighbours": [{"atoms": "Si3–Si2", "group": "SiH₂(C), which leaves", "length_ang": 3.144, "bond_order": 0.25, "charge": 0.05}, {"atoms": "Si3–O4", "group": "OH", "length_ang": 1.646, "bond_order": 0.76, "charge": -0.91, "hydrogen_bonds_accepted": 1, "angle_from_the_leaving_atom": 96}, {"atoms": "Si3–F5", "group": "F", "length_ang": 1.659, "bond_order": 0.54, "charge": -0.63, "hydrogen_bonds_accepted": 0, "angle_from_the_leaving_atom": 162}, {"atoms": "Si3–H15", "group": "H", "length_ang": 1.473, "bond_order": 0.86, "charge": -0.19, "angle_from_the_leaving_atom": 63}, {"atoms": "Si3–H16", "group": "H", "length_ang": 1.471, "bond_order": 0.87, "charge": -0.2, "angle_from_the_leaving_atom": 81}], "other_changing_bonds": [{"atoms": "F6–H18", "length_ang": 1.076, "bond_order": 0.47}, {"atoms": "O9–H18", "length_ang": 1.296, "bond_order": 0.35}]}, {"point": "the products' complex", "molecules": "SiH₃OF₂⁻ + SiCH₆ + 3 H₂O", "free_energy_at_25_C_kJ_per_mol": {"ωB97M-V": -106.5, "PBE0-D3(BJ)": -78.7, "r²SCAN-D4": -97.8, "LC-ωPBE-D3(BJ)": -85.4, "CCSD(T)": -98.3, "ωB97M-V in C-PCM": -108.7}, "energy_without_thermal_terms_by_ωB97M-V_kJ_per_mol": -180.0, "centre": "Si3", "centre's_charge": 1.45, "centre's_neighbours": [{"atoms": "Si3–Si2", "group": "SiH₃(C), which leaves", "length_ang": 4.539, "bond_order": 0, "charge": 0.8}, {"atoms": "Si3–O4", "group": "OH", "length_ang": 1.695, "bond_order": 0.67, "charge": -0.87, "hydrogen_bonds_accepted": 1}, {"atoms": "Si3–F5", "group": "F", "length_ang": 1.763, "bond_order": 0.43, "charge": -0.65, "hydrogen_bonds_accepted": 1}, {"atoms": "Si3–F6", "group": "F", "length_ang": 1.749, "bond_order": 0.46, "charge": -0.69, "hydrogen_bonds_accepted": 0}, {"atoms": "Si3–H15", "group": "H", "length_ang": 1.484, "bond_order": 0.84, "charge": -0.26}, {"atoms": "Si3–H16", "group": "H", "length_ang": 1.486, "bond_order": 0.85, "charge": -0.25}]}], "barrier": {"at_25_C_kJ_per_mol": {"ωB97M-V": 99.3, "PBE0-D3(BJ)": 99.0, "r²SCAN-D4": 90.5, "LC-ωPBE-D3(BJ)": 120.2, "CCSD(T)": 112.1, "ωB97M-V in C-PCM": 93.3}, "range_over_the_methods_kJ_per_mol": 29.7, "that_range_as_percent_of_ωB97M-V's_barrier": 30, "by_ωB97M-V_it_runs": "from the separate reactants to saddle 2", "its_parts_by_ωB97M-V_kJ_per_mol": {"energy_in_a_vacuum": -44.2, "the_continuum": 69.3, "zero_point_energy": 9.8, "thermal_enthalpy": -8.2, "minus_T_times_entropy": 72.6}, "the_same_rise_by_the_structures'_B3LYP-D4_kJ_per_mol": 119.3}, "rates": [{"celsius": 25, "barrier_by_ωB97M-V_kJ_per_mol": 99.3, "log10_of_the_rate_per_second_with_1_mol_per_L_of_etchant": {"ωB97M-V": -4.6, "PBE0-D3(BJ)": -4.5, "r²SCAN-D4": -3.1, "LC-ωPBE-D3(BJ)": -8.3, "CCSD(T)": -6.8, "ωB97M-V in C-PCM": -3.6}, "log10_of_the_dilute_rate_constant_from_the_separate_reactants_by_ωB97M-V_L_per_mol_s": -4.6}, {"celsius": 80, "barrier_by_ωB97M-V_kJ_per_mol": 111.9, "log10_of_the_rate_per_second_with_1_mol_per_L_of_etchant": {"ωB97M-V": -3.7, "PBE0-D3(BJ)": -3.6, "r²SCAN-D4": -2.4, "LC-ωPBE-D3(BJ)": -6.8, "CCSD(T)": -5.6, "ωB97M-V in C-PCM": -2.8}}], "other_minima": [{"point": "intermediate 2", "what": "an adduct", "molecules": "Si₂CH₉OF + F⁻ + 3 H₂O", "free_energy_at_25_C_kJ_per_mol": {"ωB97M-V": 30.0, "PBE0-D3(BJ)": 33.5, "r²SCAN-D4": 28.0, "LC-ωPBE-D3(BJ)": 36.2, "CCSD(T)": 37.9, "ωB97M-V in C-PCM": 27.9}, "energy_without_thermal_terms_by_ωB97M-V_kJ_per_mol": -46.4, "centre": "Si3", "centre's_charge": 0.88, "centre's_neighbours": [{"atoms": "Si3–Si2", "group": "SiH₂(C), which leaves", "length_ang": 2.351, "bond_order": 0.96, "charge": 0.58}, {"atoms": "Si3–O4", "group": "OH₂", "length_ang": 2.109, "bond_order": 0.3, "charge": -0.76, "hydrogen_bonds_accepted": 0, "angle_from_the_leaving_atom": 89}, {"atoms": "Si3–F5", "group": "F", "length_ang": 1.727, "bond_order": 0.46, "charge": -0.67, "hydrogen_bonds_accepted": 0, "angle_from_the_leaving_atom": 94}, {"atoms": "Si3–H15", "group": "H", "length_ang": 1.482, "bond_order": 0.91, "charge": -0.18, "angle_from_the_leaving_atom": 121}, {"atoms": "Si3–H16", "group": "H", "length_ang": 1.483, "bond_order": 0.91, "charge": -0.19, "angle_from_the_leaving_atom": 120}]}], "net_reaction": {"about": "That bond's reaction with the neutral reagent, between separate molecules in the continuum with no explicit water, each at 1 mol/L but for water, which is pure. Against eight measured equilibria, ωB97M-V's net reactions are 28 kJ/mol (109%) too favourable for the four in which HF replaces a borate's OH, and 6 (47%) off on average for the rest. Against the NBS tables (Wagman et al., J. Phys. Chem. Ref. Data 11, Suppl. 2, 1982), ωB97M-V in SMD hydrates a lone HF 14 kJ/mol (43%) too weakly, and a water 4 kJ/mol (16%) too strongly, which by itself makes the side with HF too high.", "smiles": "C[SiH2][SiH2]O + F >> C[SiH3] + O[SiH2]F", "free_energy_at_25_C_kJ_per_mol": {"ωB97M-V": -156.4, "PBE0-D3(BJ)": -133.1, "r²SCAN-D4": -150.8, "LC-ωPBE-D3(BJ)": -140.4, "CCSD(T)": -151.6, "ωB97M-V in C-PCM": -158.3}, "energy_without_thermal_terms_by_ωB97M-V_kJ_per_mol": -150.9}, "other_saddles_or_held_points": {"about": "These are the structures' own B3LYP-D4 energies, with no thermal terms, above the reactants' complex. None is on the paths above.", "list": [{"between": ["the reactants' complex", "intermediate 2"], "is_a_saddle": false, "energy_kJ_per_mol": 59.5, "changing_bonds_ang": ["Si–F 3.28"]}, {"between": ["the products' complex", "an intermediate with the bond broken and a new group on the centre"], "is_a_saddle": true, "energy_kJ_per_mol": 83.7, "changing_bonds_ang": ["Si–H 1.99", "O–H 1.12"]}, {"between": ["intermediate 1", "a side reaction's product"], "is_a_saddle": true, "energy_kJ_per_mol": 86.6, "changing_bonds_ang": ["Si–O 1.98", "Si–F 2.41", "F–H 1.67"]}, {"between": ["the products' complex", "an intermediate with the bond broken and a new group on the centre"], "is_a_saddle": true, "energy_kJ_per_mol": 87.3, "changing_bonds_ang": ["Si–H 2.11", "O–H 1.12", "O–H 1.31", "O–H 1.07"]}, {"between": ["an intermediate with the bond broken and a new group on the centre", "an adduct"], "is_a_saddle": true, "energy_kJ_per_mol": 97.2, "changing_bonds_ang": ["Si–Si 3.10"]}, {"between": ["intermediate 1", "an intermediate with the bond broken and a new group on the centre"], "is_a_saddle": true, "energy_kJ_per_mol": 97.5, "changing_bonds_ang": ["Si–Si 3.43"]}, {"between": ["the products' complex", "a side reaction's product"], "is_a_saddle": true, "energy_kJ_per_mol": 128.4, "changing_bonds_ang": ["Si–Si 3.07", "Si–O 1.86"]}]}, "starts_in_the_search": 8237, "series": ["SiH₂(OH) bound to a substituted Si, in which what changes is the group that leaves", "SiH₂(OH)–SiH₂CH₃ with each etchant"], "structures_ang": {"the separate cluster": ["C 1.801 -0.253 -0.047", "Si 0.369 0.837 -0.577", "Si -1.688 -0.167 -0.044", "O -1.810 -0.515 1.590", "H 1.757 -1.226 -0.563", "H 1.761 -0.438 1.039", "H 2.768 0.222 -0.281", "H 0.449 2.168 0.091", "H 0.403 1.080 -2.048", "H -2.842 0.726 -0.317", "H -1.876 -1.412 -0.843", "H -1.093 -1.023 2.000"], "the reactants' complex": ["C 2.327 1.861 1.046", "Si 2.766 1.132 -0.625", "Si 1.746 -0.958 -0.933", "O 0.144 -0.758 -0.520", "F -3.894 -1.262 -0.013", "F -3.230 0.707 0.944", "O -1.747 -2.565 -0.924", "O -1.422 1.552 -0.967", "O -0.842 -0.086 2.070", "H 2.822 2.835 1.190", "H 2.642 1.187 1.859", "H 1.239 2.009 1.123", "H 4.241 0.960 -0.762", "H 2.328 2.044 -1.720", "H 2.365 -2.003 -0.067", "H 1.856 -1.443 -2.338", "H -0.523 -1.489 -0.686", "H -3.588 -0.305 0.455", "H -1.629 -3.355 -0.375", "H -2.564 -2.128 -0.577", "H -2.115 1.359 -0.302", "H -0.814 0.789 -0.879", "H -0.391 -0.314 1.232", "H -1.719 0.231 1.769"], "saddle 1": ["C -0.883 0.446 -2.512", "Si -0.181 -1.280 -2.266", "Si -0.602 -2.022 -0.087", "O -1.236 -0.824 0.933", "F 1.338 -0.564 0.188", "F 0.179 1.708 3.544", "O 1.590 1.934 -0.127", "O -0.679 1.781 1.314", "O 1.787 -0.546 2.771", "H -0.414 1.164 -1.824", "H -1.968 0.444 -2.316", "H -0.721 0.794 -3.545", "H 1.263 -1.323 -2.623", "H -0.864 -2.202 -3.228", "H 0.411 -2.879 0.572", "H -1.795 -2.940 -0.195", "H -2.145 -0.996 1.219", "H -0.209 1.764 2.573", "H 1.543 0.926 -0.085", "H 1.499 2.162 -1.064", "H 0.108 1.978 0.736", "H -0.893 0.829 1.117", "H 1.604 -0.558 1.794", "H 1.269 0.206 3.110"], "intermediate 1": ["C 0.760 1.697 -0.911", "Si -0.206 1.697 0.701", "Si -0.599 -0.399 1.695", "O -0.997 0.388 3.331", "F -0.319 -1.272 0.077", "F -2.165 -0.835 5.010", "O -1.661 -0.994 -2.306", "O 0.789 -1.058 -3.738", "O 1.941 -1.669 -1.305", "H 0.226 1.126 -1.685", "H 1.750 1.234 -0.769", "H 0.909 2.725 -1.278", "H -1.525 2.366 0.479", "H 0.506 2.560 1.693", "H 0.540 -1.179 2.252", "H -1.952 -1.007 1.716", "H -0.267 0.882 3.736", "H -1.643 -0.299 4.277", "H -0.877 -0.985 -2.896", "H -1.267 -1.078 -1.413", "H 1.055 -0.159 -3.980", "H 1.282 -1.251 -2.902", "H 2.569 -0.977 -1.048", "H 1.152 -1.514 -0.736"], "saddle 2": ["C 1.662 -2.296 -0.399", "Si 0.731 -1.535 1.108", "Si -2.064 -0.809 -0.134", "O -1.538 0.475 -1.018", "F -3.610 -0.947 -0.722", "F 2.148 2.276 -0.107", "O -1.682 2.869 0.333", "O 0.919 0.762 -2.006", "O 0.487 1.712 1.487", "H 0.967 -2.464 -1.241", "H 2.436 -1.591 -0.752", "H 2.165 -3.255 -0.188", "H 1.870 -1.452 2.128", "H 0.019 -2.749 1.699", "H -1.497 -2.118 -0.503", "H -2.349 -0.519 1.279", "H -0.592 0.537 -1.334", "H 1.408 2.040 0.636", "H -2.499 2.912 0.852", "H -1.778 2.069 -0.236", "H 1.364 -0.099 -2.019", "H 1.441 1.304 -1.373", "H 0.337 0.717 1.334", "H -0.344 2.161 1.176"], "the products' complex": ["C -0.403 -1.641 1.273", "Si 0.481 -0.539 2.494", "Si -1.896 1.748 -0.624", "O -0.317 1.936 -0.038", "F -1.212 1.115 -2.121", "F -2.561 2.378 0.866", "O 1.973 -1.631 -1.440", "O 2.065 1.052 -0.972", "O -0.538 -1.482 -2.687", "H -0.604 -1.102 0.336", "H -1.363 -1.987 1.688", "H 0.212 -2.526 1.039", "H 0.766 -1.275 3.757", "H -0.339 0.651 2.846", "H -2.599 0.459 -0.409", "H -2.507 2.865 -1.389", "H -0.280 2.288 0.864", "H 1.871 -2.083 -0.589", "H 0.340 -1.589 -2.256", "H 2.034 -0.668 -1.211", "H 2.703 1.278 -0.279", "H 1.191 1.372 -0.628", "H -0.797 -0.561 -2.474", "H 1.779 -0.057 1.953"], "intermediate 2": ["C -0.488 -2.836 0.224", "Si 0.450 -2.010 1.622", "Si 1.671 -0.072 1.097", "O 0.749 -0.064 -0.800", "F 2.491 -0.034 2.617", "F -1.686 0.616 -0.665", "O -1.114 2.873 -1.796", "O 1.484 2.145 -2.227", "O -2.387 0.800 1.842", "H -1.244 -2.154 -0.193", "H -0.999 -3.744 0.582", "H 0.200 -3.122 -0.588", "H 1.399 -2.987 2.236", "H -0.509 -1.647 2.713", "H 2.905 -0.148 0.278", "H 1.056 1.268 1.253", "H 1.121 0.668 -1.355", "H -0.239 0.153 -0.747", "H -1.666 2.969 -2.587", "H -1.404 2.014 -1.373", "H 1.644 1.990 -3.170", "H 0.555 2.490 -2.173", "H -2.103 0.708 0.892", "H -1.885 0.125 2.320"]}, "run_times": ["search by a learned potential (OrbMol-v2) plus a model of solvation (24 atoms): 505 s on 32 vCPUs (AMD EPYC).", "convergence of saddles, with the descents to their ends, by B3LYP-D4 in C-PCM water, in PySCF, 13 runs (24 atoms): 132 to 880 s each on 8 vCPUs (AMD EPYC, Intel Xeon).", "relaxation of the lowest candidates by B3LYP-D4 in C-PCM water, in PySCF, 4 runs (24 atoms): 297 to 401 s each on 8 vCPUs (AMD EPYC, Intel Xeon).", "vibrations by B3LYP-D4 in C-PCM water, in PySCF, 7 runs (24 atoms): 390 to 652 s each on 16 vCPUs (AMD EPYC, Intel Xeon).", "def2-TZVPD single points in PySCF, in four functionals in SMD water, and in ωB97M-V also in C-PCM and a vacuum, 13 runs (2 to 24 atoms): 11 to 861 s each on 4 vCPUs (AMD EPYC, Intel Xeon).", "search by a learned potential (OrbMol-v2) plus a model of solvation, 2 runs (12 atoms): 21 to 333 s each on 16 vCPUs (AMD EPYC).", "relaxation of the lowest candidates by B3LYP-D4 in C-PCM water, in PySCF, 5 runs (2 to 12 atoms): 12 to 105 s each on 4 vCPUs (AMD EPYC, Intel Xeon).", "vibrations by B3LYP-D4 in C-PCM water, in PySCF, 5 runs (2 to 12 atoms): 7 to 189 s each on 4 vCPUs (AMD EPYC, Intel Xeon).", "search by a learned potential (OrbMol-v2) plus a model of solvation, 3 runs (2 to 8 atoms): 11 to 99 s each on 4 vCPUs (AMD EPYC, Intel Xeon)."]}